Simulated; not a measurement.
{"formula": "MoMn3Pd12", "space_group": "P4/mmm", "property": "relaxed structure and formation energy", "method": {"name": "r²SCAN", "program": "dft", "known_error": "On magnetic metals in our tests, it missed measured formation enthalpies by 0.08 eV per atom and volumes by 2% on average. Its competing phases and elements may have used any of our builds. Put on one zero, their energies agreed within 0.13 meV per atom in nine of ten, but about one magnetic run in fifty ended in another state."}, "notes": ["A learned potential took the relaxation's first steps, and DFT finished it. No distortion of lower symmetry was looked for, except any that an order of spins or orbitals brings, so the crystal may be unstable against one.", "The hull is built from a list of measured and predicted phases of these elements, in the same method. Most of those were relaxed by a learned potential and then loosely by DFT, which in a few left the potential's cell as it was.", "In our tests the cohesive energies of 22 transition metals missed by 0.4 eV per atom on average, and a compound carries its elements' errors in proportion.", "The states at the Fermi level are averaged over about 0.1 eV.", "A label such as Mn1 counts that element's sites, in the structure's order.", "The formation energy is relative to bcc Mo, antiferromagnetic δ-Mn (lower in r²SCAN than its usual form) and fcc Pd (ferromagnetic in r²SCAN, unlike the real metal; the moments lower that metal by about 10 meV per Pd atom).", "Our list of phases has no other structure of this formula, so none was compared.", "r²SCAN can give a metal moments that are too large, or that the real one lacks, and can choose the wrong order."], "caution": "Some of these results are doubtful; see the notes after them.", "structure": {"cell": {"a": 3.896, "c": 15.662}, "sites": [["Mo", "1a", 0, 0, 0], ["Mn", "1b", 0, 0, 0.5], ["Mn", "2g", 0, 0, 0.2534], ["Pd", "1c", 0.5, 0.5, 0], ["Pd", "1d", 0.5, 0.5, 0.5], ["Pd", "2h", 0.5, 0.5, 0.2485], ["Pd", "4i", 0, 0.5, 0.1215], ["Pd", "4i", 0, 0.5, 0.3752]], "relaxed_in": "r²SCAN", "before_relaxation": {"source": "a calculated one from the Alexandria database", "space_group": "P4/mmm", "cell": {"a": 3.93, "c": 15.696}, "sites": [["Mo", "1a", 0, 0, 0], ["Mn", "1b", 0, 0, 0.5], ["Mn", "2g", 0, 0, 0.2546], ["Pd", "1c", 0.5, 0.5, 0], ["Pd", "1d", 0.5, 0.5, 0.5], ["Pd", "2h", 0.5, 0.5, 0.2489], ["Pd", "4i", 0, 0.5, 0.1223], ["Pd", "4i", 0, 0.5, 0.3753]]}}, "values": {"formation_energy_eV_per_atom": -0.287, "energy_above_hull_meV_per_atom": 8, "cohesive_energy_eV_per_atom": 4.32, "band_gap_eV": 0.0, "states_at_fermi_level_per_eV_per_atom": 0.62, "unenhanced_sommerfeld_coefficient_mJ_per_K2_per_mol_of_atoms": 1.45, "density_g_per_cm3": 10.74, "volume_Å3_per_atom": 14.86, "magnetic_order": "ferromagnetic", "kind_of_order_is_decided_in_this_method": false, "net_moment_μB_per_formula_unit": 14.59, "dimensions_of_bonding": 3, "is_polar": false, "nearest_neighbours_Å": {"Mo–Pd": 2.72, "Pd–Pd": 2.72, "Mn–Pd": 2.73}, "neighbours": {"Mo": "12 Pd (8 at 2.72 and 4 at 2.75 Å) [cuboctahedron]", "Mn1 and Mn2": "12 Pd at 2.73 to 2.84 Å [cuboctahedron]", "Pd1": "8 Pd at 2.72 Å and 4 Mo at 2.75 Å [cuboctahedron]", "Pd2, Pd3 and Pd5": "4 Mn at 2.73 to 2.76 Å and 8 Pd at 2.75 to 2.78 Å [cuboctahedron]", "Pd4": "2 Mo at 2.72 Å, 8 Pd (2 at 2.72, 4 at 2.75 and 2 at 2.78 Å) and 2 Mn at 2.84 Å [cuboctahedron]"}, "shortest_distances_of_other_pairs_Å": {"Mn–Mn": 3.86, "Mo–Mo": 3.9, "Mo–Mn": 3.97}, "lowest_mixture_of_other_formulas": [{"formula": "MnPd2", "space_group": "Pnma", "share_of_atoms": 0.562, "formation_energy_eV_per_atom": -0.454, "structure_is_from": "the Materials Project"}, {"formula": "MoPd8", "space_group": "I4/mmm", "share_of_atoms": 0.375, "formation_energy_eV_per_atom": -0.092, "structure_is_from": "Alexandria"}, {"formula": "MoPd2", "space_group": "Immm", "share_of_atoms": 0.062, "formation_energy_eV_per_atom": -0.079, "structure_is_from": "the Materials Project"}], "energy_above_that_mixture_meV_per_atom": 8}, "notes_on_the_results": {"notes": ["The magnetic order is undecided, since the lowest states are too close to rank with confidence."]}, "run_times": {"relaxation_and_ground_state": ["The learned potential PET-OMat, first guess at the structure, which DFT may not use (16 atoms): 8 s on 4 vCPUs (Intel Xeon).", "r²SCAN single point, 3 runs (16 atoms, spin-polarised): from 16 s (32 k-points) to 49 s (200 k-points, light settings) on 4 vCPUs, summing to 1.8 min.", "r²SCAN single point, 19 runs (spin-polarised): from 11 s (16 atoms, 256 k-points, light settings) to 2.4 min (64 atoms, 64 k-points, light settings) on 16 vCPUs, summing to 14 min.", "r²SCAN relaxation (16 atoms, 196 k-points, spin-polarised, 4 steps): 25 s on 16 vCPUs (Intel Xeon).", "r²SCAN single point with band energies (16 atoms, 1,152 k-points, bands at 111 k-points, spin-polarised): 66 s on 16 vCPUs (AMD EPYC).", "Together these used 4.2 vCPU-hours."]}}